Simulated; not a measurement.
{"fragment": "CH2C(O)CC(CH)O", "formula": "C5H3O2", "covered_by": "O*, 4 in the cell, or 3.7 a nm²", "face": "Ir(211)", "about": "Part of a network of reactions for the thermal atomic layer deposition of Ir on itself. The slab was cut from the crystal at rev-vdW-DF2's lattice (a = 3.859 Å), and is 8.5 Å thick, with its lowest 50% of atoms held. It has (111) terraces three atoms wide, between (100) steps. In rev-vdW-DF2's tests of this slab with Cl, CO and an adatom, a finer k-mesh than the energies' moved an energy of adsorption by up to 0.008 eV (0.4%), a wider cell (where the site was the same) by 0.009 eV (0.5%), and more held layers by 0.02 eV (1.2%), where the percentages are of those energies' mean size.", "method": "Plane-wave PAW DFT in our DFT code. rev-vdW-DF2 made the structures and vibrations, from starts that learned potentials proposed, and r²SCAN+rVV10, optB88-vdW and RPBE are single points on those structures. optB88-vdW is close kin to rev-vdW-DF2, so their agreement shows little. RPBE has no dispersion, so it binds large fragments too weakly, to the slab and to each other. A star marks what is adsorbed. Energies are electronic, with no zero-point energy unless they say so. PET-MAD ran with D3 dispersion. The slab is Ir72, with its lowest 36 atoms held, in a cell of 1.09 nm² by 25 Å, with a dipole correction. Its k-mesh is 2×2 shifted for structures and 3×3 shifted for energies, which are extrapolated from a Gaussian smearing of 0.2 eV. Each energy had a search for lower electronic states. rev-vdW-DF2's also tested for a magnet, and the other methods have spin only where it found one. In a bond or a structure the slab's atoms are marked (s) and the layer's (l), and z is from the slab's highest atom under the layer alone. Atoms count as bonded within 1.22 times the sum of their covalent radii plus 0.1 Å, and hollows of different stacking aren't told apart. Wavenumbers are with the slab held still, so by the reduced mass the stretch of a bond to one of its atoms is too low, by up to about half where that atom is much the lighter. The layer is held still too, so the stretch of a heavy atom's bond to one of its light atoms can be several times too low. The layer's copies are spectators, and whatever the equation names is added to them. Every structure has that same count, which stay whole on the slab but are arranged anew, and its energy is taken against the layer alone, as its own search arranged it, which needn't be the lowest way. What is added can squeeze the spectators into the rest of a small cell, which can cost more than on a wide face at this coverage. Only a metal atom that is added, bare or in a complex, may bond to spectators, and not if one of its ligands is their like. Any other bond to one counts as another species, and so as another step. Whether such a layer would form, or last at a process's temperature, isn't tested here.", "the_layer_alone_in_rev-vdW-DF2": {"copies_by_their_bonds": {"O to 2 Ir": 4}}, "known_errors": ["Against 9 binding energies of H, O and small molecules on Ru, Rh and Ir, derived from measurements, the mean absolute error was 0.33 eV (29% of the mean size) in rev-vdW-DF2, 0.49 (43%) in r²SCAN+rVV10, 0.33 (29%) in optB88-vdW and 0.29 (25%) in RPBE. In rev-vdW-DF2, all of them were too strong. RPBE's error is mostly that of NH₃ and two alkanes, which it binds too weakly or not at all. In rev-vdW-DF2, 7 differences between them of over 0.2 eV (0.61 on average) were 25% off, and 100% had the right sign. So rev-vdW-DF2 missed our pass mark (0.2 eV and 25%, with differences under 50% off and 85% right in sign). Trends between faces are barely tested. No measured case had a halogen, a precursor or a large ligand, or was on Mo or a compound.", "That check is of clean faces. Among spectators only two values were checked, water's binding among O on Ru and CO's barrier to burning among O on Rh (with 0.44 of a layer, against the measured 0.5), and the mean absolute error was 0.18 eV (20% of the mean size) in rev-vdW-DF2, 0.33 (37%) in r²SCAN+rVV10, 0.18 (21%) in optB88-vdW and 0.27 (30%) in RPBE. These are too few for a pass.", "A lower arrangement may exist. A fragment that is no step's reactant has seldom had such a start.", "Of 161 random states and tops on covered faces, a search twice as long from another seed found one lower by over 0.1 eV for 29 (18%), by 1.12 eV at most, and only a higher one for 25. It found one for 1 of the 2 that had none.", "In 14 random cases with no spin in the narrower cells, VASP's r²SCAN+rVV10 gave the saddles' heights over their two ends within 0.008 eV of this program's on average (1.0% of their mean size), and 0.04 eV at worst."], "search": "The learned potential PET-MAD relaxed 68 starts, and then 32 changes to the lowest. Some were set aside, as it broke up (5 starts); it left the surface (1 start); one of the slab's atoms left its site (1 start). Another learned potential relaxed the lowest again. DFT relaxed 5 of the proposed structures.", "reaction": "5 CH4(g) + 2 H2O(g) → CH2C(O)CC(CH)O* + 10.5 H2(g)", "its_energy_eV": {"covered": {"rev-vdW-DF2": 6.22, "r²SCAN+rVV10": 6.61, "optB88-vdW": 6.29, "RPBE": 9.17, "range": "2.95 eV, 42% of their mean size (0.39 eV without RPBE)", "signs": "agree"}, "clean": {"rev-vdW-DF2": 5.01, "r²SCAN+rVV10": 5.44, "optB88-vdW": 5.03, "RPBE": 7.49}}, "rise_from_the_clean_face_eV": {"rev-vdW-DF2": 1.21, "r²SCAN+rVV10": 1.17, "optB88-vdW": 1.27, "RPBE": 1.69, "range": "0.52 eV, 39% of their mean size (0.10 eV without RPBE)", "signs": "agree"}, "in_rev-vdW-DF2": {"bonded": "C to 2 Ir (×2); O to 1 Ir (×2); C to 1 Ir", "bonded_on_the_clean_face": "C to 2 Ir (×2); C to 1 Ir; O to 1 Ir", "bonds_to_the_slab_Å": {"C1–Ir(s)": [2.01, 2.12], "O4–Ir(s)": [2.14], "C5–Ir(s)": [2.03, 2.15], "C7–Ir(s)": [2.19], "O10–Ir(s)": [2.12]}, "own_bonds_Å": {"C1–C3": 1.48, "C3–O4": 1.29, "C3–C5": 1.47, "C5–C6": 1.49, "C6–C7": 1.47, "C6–O10": 1.28}, "bader_charge_e": -0.92, "bader_charges_e": {"C1": -0.24, "C3": 0.74, "O4": -1.02, "C5": -0.24, "C6": 0.78, "C7": -0.12, "O10": -1.03}, "work_function_eV": {"the_layer_alone": 6.24, "with_it": 5.73}, "wavenumbers_cm-1": "149 191 273 292 301 308 355 377 419 438 490 567 631 665 715 774 828 928 936 987 1022 1142 1167 1229 1288 1353 1405 2980 2982 3075", "to_the_nearest_spectators_Å": ["C7–O(l) 2.82", "O4–O(l) 3.26", "O10–O(l) 3.39"], "structure_Å": "C1 0.00 0.00 0.59; H2 -0.35 0.83 1.22; C3 1.42 -0.31 0.84; O4 2.19 0.67 1.19; C5 1.95 -1.67 0.61; C6 3.28 -2.09 1.15; C7 3.44 -3.45 1.66; H8 2.67 -3.75 2.38; H9 4.46 -3.64 2.02; O10 4.28 -1.30 1.09; Ir(s) 0.08 0.46 -1.47; Ir(s) -1.36 -1.33 -0.06; Ir(s) 2.59 1.32 -0.81; Ir(s) 2.21 -1.30 -1.49; Ir(s) 0.73 -3.11 -0.12; Ir(s) 2.92 -4.77 -0.02; Ir(s) 4.67 -0.48 -0.83; O(l) 1.08 -4.83 0.95; O(l) 4.05 3.35 1.28; O(l) 6.31 1.40 1.36"}, "run_times": ["a search for a fragment's layers with the learned potential PET-MAD (94 atoms): 4,144 s on 16 vCPUs (AMD EPYC).", "anneals by molecular dynamics, and relaxations with a learned potential, and not DFT (76 atoms): 67 s on one shared H100.", "relaxations with a learned potential, and not DFT, 2 runs (76 to 86 atoms): 1 s each on one shared H100.", "rev-vdW-DF2 relaxation of a slab in our DFT code, 9 runs (76 to 86 atoms): 75 to 281 s each on 16 vCPUs (AMD EPYC, Intel Xeon).", "rev-vdW-DF2 single point on a slab in our DFT code, with a search for lower electronic states, 3 runs (76 to 86 atoms): 44 to 918 s each on 16 vCPUs (AMD EPYC, Intel Xeon).", "a search for a fragment's poses with the learned potential PET-MAD (82 atoms): 1,218 s on 16 vCPUs (Intel Xeon).", "a search for a fragment's poses among spectators with the learned potential PET-MAD (86 atoms): 391 s on 16 vCPUs (AMD EPYC).", "r²SCAN+rVV10 single point on a slab in our DFT code, with a search for lower electronic states, 2 runs (76 to 86 atoms): 210 to 213 s each on 16 vCPUs (AMD EPYC).", "optB88-vdW single point on a slab in our DFT code, with a search for lower electronic states, 2 runs (76 to 86 atoms): 52 to 185 s each on 16 vCPUs (AMD EPYC, Intel Xeon).", "RPBE single point on a slab in our DFT code, with a search for lower electronic states, 2 runs (76 to 86 atoms): 50 to 57 s each on 16 vCPUs (AMD EPYC, Intel Xeon).", "rev-vdW-DF2 force constants of an adsorbate by finite differences in our DFT code, 2 runs (86 atoms): 610 to 711 s each on 16 vCPUs (AMD EPYC)."]}